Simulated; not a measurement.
{"formula": "Ce3InS6", "space_group": "P2_12_12", "property": "refractive index and optical absorption", "method": {"name": "r²SCAN by independent particles, moved to HSE06's gap, without excitons, local fields, phonons or spin–orbit coupling", "program": "dft", "known_error": "We have no test on magnets, and in our tests on 54 other crystals with direct gaps over 1.2 eV, it missed the refractive index measured below the gap by 3% on average."}, "notes": ["Spin–orbit coupling, which is left out, splits a partly filled f shell, and may change the gap and this spectrum markedly.", "The onsets share the error of HSE06's gap. We have no test on such magnets, and in our tests on 44 magnetic insulators of 3d metals HSE06 missed the measured gap by 0.7 eV on average.", "The remaining notes are on the crystal's structure and ground state.", "r²SCAN leaves the 4f electron of trivalent Ce at the Fermi level, which can make an insulator a metal. A partly filled 4f shell has several states in r²SCAN, and a calculation can end in one that is up to 0.1 eV per atom above the lowest.", "Beside the open 4f shell of trivalent Ce, Eu or Yb, the gap in r²SCAN usually opens at the 4f levels, and was 4 to 8 times too narrow in our tests on five oxides.", "r²SCAN can choose the wrong magnetic order, or give one to a crystal that really has none."], "caution": "Some of these results are doubtful; see the notes after them.", "values": {"refractive_index_at_long_wavelengths": 2.58, "electronic_permittivity": 6.66, "refractive_index_at_589_nm": 2.7, "refractive_index_at_589_nm_by_polarisation": {"along a": 2.6, "along b": 2.77, "along c": 2.73}, "birefringence_at_long_wavelengths": 0.038, "birefringence_at_589_nm": 0.174, "abbe_number": null, "onset_of_direct_absorption_at_1_per_μm_eV": 1.8, "onset_above_band_gap_eV": 0.01, "onset_of_direct_absorption_at_10_per_μm_eV": 3.78, "direct_absorption_at_589_nm_per_μm": 6.6, "efficiency_of_an_ideal_solar_cell_0.5_μm_thick_by_direct_absorption_percent": 26.4}, "structure": {"cell": {"a": 13.931, "b": 16.818, "c": 4.001}, "sites": [["Ce", "4c", 0.042, 0.2212, 0.2463], ["Ce", "4c", 0.1863, 0.6454, 0.2509], ["Ce", "4c", 0.2547, 0.3936, 0.2502], ["In", "2a", 0, 0, 0.7568], ["In", "2b", 0, 0.5, 0.7518], ["S", "4c", 0.021, 0.3975, 0.2517], ["S", "4c", 0.0927, 0.9188, 0.2525], ["S", "4c", 0.1136, 0.1122, 0.7483], ["S", "4c", 0.1083, 0.7473, 0.7512], ["S", "4c", 0.1824, 0.2867, 0.7504], ["S", "4c", 0.1876, 0.519, 0.7521]], "relaxed_in": "r²SCAN", "starting_structure": "a calculated one from the Open Quantum Materials Database"}, "ground_state": {"method": "r²SCAN", "program": "dft", "energy_above_hull_meV_per_atom": 0, "magnetic_order": "ferrimagnetic", "kind_of_order_is_decided_in_this_method": false}, "notes_on_the_results": {"notes": ["Every transition is moved up by 1.47 eV, which makes the least direct gap 1.80 eV, as in HSE06. That is also its band gap.", "The transition across r²SCAN's least direct gap, at Γ, is weak: its Kane energy 2|p|²/m is 0.06 eV, as a mean over polarisations (0.13 along a, 0.00 along b and 0.05 along c). That is summed over the 4 transitions within about 0.03 eV of the lowest. The first transition at that point whose mean Kane energy is 1 eV or more lies 2.05 eV higher.", "Some polarisation reaches 1 per μm at 1.80 eV, and at 1.90 eV all of them do, a spread of 0.11 eV. By axis, it is first reached at 1.80 eV along a, 1.90 eV along b and 1.80 eV along c.", "Up to 9 eV, the mean ε₂, smoothed by 0.1 eV, has peaks of 1.7 at 2.1 eV and 10 at 7.6 eV.", "Light of 589 nm lies above the direct gap, so the index there is the real part of a complex one, which we haven't tested and which can change fast with the wavelength. The mean index doesn't rise from 656 nm to 486, where it is 2.93 and 2.56, so it has no Abbe number.", "Sunlight (AM1.5G) offers 19.7 mA/cm² above the band gap of 1.80 eV, of which a film 500 nm thick on a mirror, with no reflection at its front, absorbs 19.2. With only the radiative loss of a perfect absorber with that gap, a film's efficiency would be 26.4%. That is as uncertain as the absorption near the edge.", "The shift exceeds the gap that it corrects, so the strength of the absorption near the edge is uncertain. Where that absorption is strong, the index is uncertain too, even at long wavelengths. In a magnet one shift for all transitions is crude, and those within an ion's own shell, which colour many such crystals, are missing. r²SCAN misplaces the f levels of Ce, so the transitions from or to them are unreliable.", "The remaining notes are on the crystal's structure and ground state.", "The crystal's relaxation moved far from the starting structure.", "The magnetic order is undecided, since the lowest states are too close to rank with confidence."]}, "run_times": {"this_property": ["HSE06 single point with band energies, with its SCF unconverged, 2 runs (40 atoms, 6 k-points, bands at 6 k-points, spin-polarised): 2.5 to 4.9 min each on 32 vCPUs (AMD EPYC).", "PBEsol+U single point, with its SCF unconverged, 2 runs (40 atoms, 4 k-points, spin-polarised): 9.1 to 16 min each on 4 vCPUs (AMD EPYC).", "PBEsol+U single point (40 atoms, 4 k-points, spin-polarised): 21 min on 16 vCPUs (AMD EPYC).", "PBEsol+U single point (40 atoms, 4 k-points, spin-polarised): 2.7 min on 4 vCPUs (AMD EPYC).", "PBEsol+U search for the lowest filling of the orbitals (40 atoms, 4 k-points, spin-polarised, light settings): 13 min on 16 vCPUs (AMD EPYC).", "HSE06 single point with band energies (40 atoms, 6 k-points, bands at 6 k-points, spin-polarised): 50 min on 32 vCPUs (AMD EPYC).", "r²SCAN single point with independent-particle optics, with its SCF unconverged, 3 runs (40 atoms, 60 k-points, spin-polarised): from 24 min to 41 min (both of those: 1 k-point for the optics, 193 empty bands) on 16 vCPUs (AMD EPYC), summing to 95 min.", "r²SCAN single point with independent-particle optics, 2 runs (40 atoms, 60 k-points, spin-polarised): 32 min (1 k-point for the optics, 193 empty bands) and 78 min (316 empty bands, k·p interpolation between the k-points) on 32 vCPUs (Intel Xeon).", "Together these used 125 vCPU-hours."]}}